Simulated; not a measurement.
{"formula": "Ag2BeSnS4", "space_group": "I-4", "property": "surface energy and band edges", "of": {"face": "(1 1 0)", "terminations": ["S, with AgSn at 0.26 Å beneath it as cut", "AgBeS2, with S at 1.76 Å beneath it as cut"]}, "method": {"name": "r²SCAN on a slab", "program": "dft"}, "notes": ["The cut breaks 4.8 Ag–S (2.55 to 2.57 Å), 2.4 Be–S (2.12 Å) and 2.4 Sn–S (2.42 Å) bonds per nm², for the two new faces together.", "The slab's two sides differ, so its energy and stress are their means, and any pair of numbers is in the order of the terminations.", "The slab is bare and stoichiometric. A learned potential (PET-OMat) chose its cut.", "The values leave out spin–orbit coupling.", "The remaining notes are on the crystal's structure and ground state.", "r²SCAN puts Cu's and Ag's filled d levels too high, so such a compound's gap is typically 0.6 to 1.1 eV too narrow, and can close."], "caution": "Some of these results are doubtful; see the notes after them.", "values": {"mean_surface_energy_J_per_m2": null, "ionisation_energy_eV": null, "electron_affinity_eV": null}, "structure": {"cell": {"a": 5.734, "c": 10.32}, "sites": [["Ag", "2a", 0, 0, 0], ["Ag", "2c", 0, 0.5, 0.25], ["Be", "2b", 0, 0, 0.5], ["Sn", "2d", 0, 0.5, 0.75], ["S", "8g", 0.2079, 0.2273, 0.6133]], "relaxed_in": "r²SCAN", "starting_structure": "a calculated one from the Alexandria database", "slab": {"atoms": 40, "thickness_A": 20.3, "surface_cell": {"a": 6.56, "b": 6.56, "gamma": 103.7}}}, "ground_state": {"method": "r²SCAN", "program": "dft", "energy_above_hull_meV_per_atom": 2, "magnetic_order": "none"}, "notes_on_the_results": {"notes": ["As cut, the slab has an electric field inside, from a polar cut or from charge that passes between its sides, and it wasn't relaxed. Another termination of this face needn't have one. Such a field tilts a slab's levels, and makes its energy depend on its thickness. So its figures are unreliable, and none is given as a value."], "on_the_method": {"known_error": "None applies, since it gives no value."}}, "run_times": {"this_property": ["The learned potential PET-OMat, first guess at the structure, which DFT may not use (8 atoms): 12 s on 4 vCPUs (AMD EPYC).", "The learned potential PET-OMat, screening and relaxations of candidate slabs, 6 runs (at most 128 atoms): from 66 s (1 face) to 9.2 min (14 faces) on 16 vCPUs, summing to 17 min.", "r²SCAN single point, 35 runs: from 15 s (32 atoms, 6 k-points, cell with vacuum) to 16 min (96 atoms, 35 k-points, cell with vacuum) on 16 vCPUs, summing to 80 min.", "r²SCAN single point, 12 runs: from 11 s (8 atoms, 96 k-points) to 52 s (32 atoms, 8 k-points, cell with vacuum) on 4 vCPUs (Intel Xeon), summing to 5.1 min.", "r²SCAN relaxation in a fixed cell, 6 runs (cell with vacuum): from 22 s (48 atoms, 6 k-points, 6 steps) to 75 s (48 atoms, 12 k-points, 7 steps) on 16 vCPUs, summing to 4.6 min.", "r²SCAN single point with band energies, 3 runs (48 atoms, cell with vacuum): from 89 s to 2.1 min (both of those: 15 k-points, bands at 22 k-points) on 16 vCPUs (Intel Xeon), summing to 5.2 min.", "r²SCAN single point with band energies, 2 runs (8 atoms, bands at 1 k-point): 9 s (5×5×5 k-mesh) and 10 s (4×4×4 k-mesh) on 4 vCPUs (Intel Xeon).", "HSE06 single point with band energies (8 atoms, 5×5×5 k-mesh, bands at 3 k-points): 51 s on 16 vCPUs (Intel Xeon).", "HSE06 single point, 3 runs (32 atoms, 6 k-points, cell with vacuum): 2.5 to 3.1 min each on 16 vCPUs (Intel Xeon), summing to 8.2 min.", "Together these used 31 vCPU-hours.", "These runs were for 11 cuts of its faces together."]}}